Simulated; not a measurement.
{"formula": "InAs", "space_group": "F-43m", "property": "sound speeds, the Debye temperature, and rough estimates of the thermal conductivity", "method": {"name": "Christoffel's equation for sound, starting from the crystal as relaxed in revPBE", "program": "dft", "run_in": "revPBE", "by_quantity": ["Debye temperature, longitudinal speed of sound, transverse speed of sound: revPBE, from the elastic constants"], "in_general": "The elastic constants, from strained cells in the ground state's own method, give the speeds and the Debye temperature. Cahill's model gives the conductivity of a glass, and Slack's formula a rough one for the crystal, with no scattering calculated and the anharmonicity guessed from Poisson's ratio. In our test on 51 measured crystals, with r²SCAN's elastic constants, Slack's was typically off by a factor of 2.6, either way. The ground state's own program gives the stresses. Our own scripts fit the elastic constants to them, and apply the published formulas."}, "structure": {"cell": {"a": 6.235}, "sites": [["In", "4a", 0, 0, 0], ["As", "4c", 0.25, 0.25, 0.25]], "relaxed_in": "revPBE", "starting_structure": "a measured one from the Crystallography Open Database"}, "values": {"longitudinal_sound_speed_of_a_polycrystal_in_km/s": 3.87, "shear_sound_speed_of_a_polycrystal_in_km/s": 2.18, "Debye_mean_of_the_sound_speeds_in_km/s": 2.41, "highest_sound_speed_in_any_direction_in_km/s": 4.12, "lowest_sound_speed_in_any_direction_in_km/s": 1.78, "acoustic_impedance_of_a_polycrystal_in_MRayl": 20.1, "Debye_temperature_from_the_elastic_constants_in_K": 230, "least_lattice_thermal_conductivity_at_300_K_by_Cahill's_model_in_W/(m_K)": 0.45, "lattice_thermal_conductivity_at_300_K_by_Slack's_formula_in_W/(m_K)": null}, "notes_on_the_results": {"notes": ["Sound, from the elastic constants by the DFT code's revPBE: in a polycrystal 3.87 km/s lengthwise and 2.18 in shear, from a bulk modulus of 44.8 GPa, a shear modulus of 24.7 GPa and a density of 5.20 g/cm³. Its acoustic impedance is 20.1 MRayl.", "The three waves' speeds in km/s are 3.58, 2.50 and 2.50 along a. Over all directions they range from 1.78 to 4.12.", "Debye temperature: 230 K, from a mean speed of 2.41 km/s, which is over the single crystal's directions and weights the slowest waves most.", "Cahill's model gives 0.45 W/(m K) at 300 K for the conductivity that its lattice would have as a glass, which is roughly the least that it could have.", "In revPBE it is a metal, whose electrons carry and scatter heat, so Slack's estimate is left out."]}, "run_times": {"this_calculation": ["revPBE relaxation in a fixed cell for the elastic constants, 2 runs (2 atoms, 19×19×19 k-mesh, 3 steps): 19 to 22 s each on 16 vCPUs (Intel Xeon)."]}}